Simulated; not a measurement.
{"formula": "CeYH2Br4", "space_group": "P-6m2", "property": "effective masses", "method": {"name": "r²SCAN+rVV10 without spin–orbit coupling or phonons, as the bare bands' conductivity masses, averaged over each edge's carriers at 300 K", "program": "The DFT code and BoltzTraP2 26.3.1"}, "notes": ["A carrier's mass is the harmonic mean over directions.", "The distance to the next band is the least at one k-point, among the states within 0.1 eV of the edge.", "The masses are averaged over magnetic domains.", "The moments are held in their order, which a real crystal may have lost at 300 K. Another order, even of nearly the same energy, can halve or double a heavy mass.", "Values are capped at 50 mₑ. A heavier mass is only rough, and the interpolation's noise can make it far too light.", "The magnetic cell is 4 times as large as the crystal's primitive cell. That folds the bands, so the next band can be the same one, brought from another wavevector.", "The remaining notes are on the crystal's structure and ground state.", "r²SCAN leaves the 4f electron of trivalent Ce at the Fermi level, which can make an insulator a metal. A partly filled 4f shell has several states in r²SCAN, and a calculation can end in one that is up to 0.1 eV per atom above the lowest.", "r²SCAN+rVV10 can choose the wrong magnetic order, or give one to a crystal that really has none."], "caution": "Some of these results are doubtful; see the notes after them.", "values": {"electron_mass_mₑ": "over 50", "electron_masses_by_direction_mₑ": {"in the ab plane": "over 50", "along c": "over 50"}, "electron_density_of_states_mass_mₑ": 28, "effective_density_of_conduction_states_at_300_K_per_cm3": 3.6e+21, "distance_to_the_next_conduction_band_of_its_spin_eV": 0.0, "hole_mass_mₑ": "over 50", "hole_masses_by_direction_mₑ": {"in the ab plane": "over 50", "along c": "over 50"}, "hole_density_of_states_mass_mₑ": 19, "effective_density_of_valence_states_at_300_K_per_cm3": 2.1e+21, "distance_to_the_next_valence_band_of_its_spin_eV": 0.0}, "structure": {"cell": {"a": 3.924, "c": 13.985}, "sites": [["Ce", "1a", 0, 0, 0], ["Y", "1b", 0, 0, 0.5], ["H", "1c", "1/3", "2/3", 0], ["H", "1f", "2/3", "1/3", 0.5], ["Br", "2h", "1/3", "2/3", 0.3658], ["Br", "2i", "2/3", "1/3", 0.1418]], "relaxed_in": "r²SCAN+rVV10", "starting_structure": "a calculated one from the Open Quantum Materials Database"}, "ground_state": {"method": "r²SCAN+rVV10", "program": "dft", "energy_above_hull_meV_per_atom": 12, "magnetic_order": "antiferromagnetic", "kind_of_order_is_decided_in_this_method": false}, "notes_on_the_results": {"notes": ["Electrons: 96 mₑ in the ab plane and over 5800 along c, with a harmonic mean of 140. Their density-of-states mass, with all bands and valleys, is 27.6 mₑ. Two bands of one spin meet at the edge, to within 5 meV.", "Holes: 98 mₑ in the ab plane and over 11000 along c, with a harmonic mean of 150. Their density-of-states mass, with all bands and valleys, is 18.9 mₑ. At the edge's own wavevector, the next band of its spin lies 0.06 eV lower. Among the states within 0.1 eV of the edge, that vertical distance falls to zero.", "The gap of these bands, 0.93 eV, is well under HSE06's, 3.94, so their edges may be other states than the real ones, or have other shapes.", "The conduction band may be cerium's 4f, which r²SCAN misplaces.", "The remaining notes are on the crystal's structure and ground state.", "The magnetic order is undecided, since the states that were compared may fill their orbitals differently.", "Beside the open 4f shell of trivalent Ce, the gap in r²SCAN+rVV10 usually opens at the 4f levels, and one of this size was typically a third of HSE06's in our tests."], "on_the_method": {"known_error": "We have no test on magnets or on bands as narrow as its electrons' and holes', whose masses depend strongly on the functional, and whose real carriers often hop as small polarons."}}, "run_times": {"this_property": ["r²SCAN+rVV10 single point with band energies, 5 runs (32 atoms, 144 k-points, spin-polarised): from 4.5 min (bands at 1 k-point) to 16 min (bands at 320 k-points) on 16 vCPUs, summing to 40 min.", "BoltzTraP2, band interpolation and Boltzmann transport (32 atoms, 16 bands, 38 irreducible k-points): 3 s on 4 vCPUs (AMD EPYC).", "Together these used 11 vCPU-hours."]}}